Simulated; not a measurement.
{"material": "amorphous SiO₂/largely crystalline HfO₂ with an oxide layer of 75% Sr and 25% Te", "family": "dipole layers between amorphous silica and largely crystalline hafnia", "design": {"dopant": "Te", "codopant": "Sr", "share": 75}, "added_cations_1e14_per_cm2": {"Sr": 5.44, "Te": 1.81}, "method": "Learned potentials made this structure. NEP89 quenched the two films, and PET-MAD relaxed them, and then, with every mass set to 25 u, melted the middle of the stack at 5000 K, held it at 3200 K for 4.5 ps, cooled it to 1400 K in 9 ps and then to 100 K, and relaxed it. r²SCAN at 500 eV (PAW, Γ point, dipole correction) then relaxed it for up to 12 steps, towards 0.12 eV/Å. Atoms tagged 0 stayed where the potentials put them, and those tagged 2 moved as one body. The undoped stacks' and crystalline oxides' values were calculated beforehand in the DFT code, with the same PAW files. A threshold shift is the vacuum step of a blank, which is the same stack with a layer of HfO₂, less this stack's.", "check_against_measurements": "This method missed its check: for six elements, differences between mean shifts were 0.32 V off, where 0.25 was allowed and predicting no change gives 0.44. That supports a large change's direction, and not its size. The other quantities are unchecked. Measured with Sr alone, in other stacks: the most negative of five caps of unknown dose (Kirsch et al., Applied Physics Letters, 2008), whose shifts were 0.25 to 0.6 V in size (Sivasubramani et al., VLSI Symposium 2007). No measured shift was compared for Te.", "limits": "There is no silicon channel, gate metal or fixed charge, and the layer was put at the interface by hand. The potentials have no explicit long-range electrostatics. PET-MAD's energies favour large dipoles more than r²SCAN's do, so it probably exaggerates differences between layers. The slab's free faces can set its gap. The melt's height is fixed by an assumed volume for each oxide, which the added thickness mostly repeats.", "note": "This is one small glass. Its step scatters from glass to glass by 0.6 to 1.2 V, depending on the layer, so only the mean of many is a prediction. A state's shares are as the DFT code divides it among the atoms, and another division would give other shares.", "zero_of_the_shifts": "The blank only adds HfO₂ to HfO₂, which should shift nothing, yet its vacuum step lies 0.26 ± 0.05 V from that of the stack with no layer, for an unknown cause. So the zero of these shifts is unsure by about that much, and those from the blank were mostly more negative than the measured ones.", "threshold_shift_of_all_cells_V": {"mean": -1.175, "standard_error": 0.09, "cells": 128, "mean_from_the_stack_with_no_layer": -0.911}, "r2SCAN": {"vacuum_step_hafnia_less_silica_eV": -1.369, "slab_gap_eV": 3.489, "highest_filled_state_shares": {"O": 0.95, "Si": 0.03, "Hf": 0.01, "Sr": 0.01, "Te": 0.0}, "lowest_empty_state_shares": {"O": 0.42, "Si": 0.04, "Hf": 0.03, "Sr": 0.01, "Te": 0.5}, "threshold_shift_V": 0.03, "largest_force_left_eV_per_angstrom": 0.1, "dopants": {"Sr": {"effective_coordination_number": 4.89, "oxygen_bond_angstrom": 2.51, "share_of_its_oxygens_on_Si": 0.64, "share_of_its_oxygens_on_Hf": 0.55}, "Te": {"effective_coordination_number": 3.14, "oxygen_bond_angstrom": 1.909, "share_of_its_oxygens_on_Si": 0.71, "share_of_its_oxygens_on_Hf": 0.29}}, "Si_O_Si_bridges": 37, "oxygens_on_one_Si": 22, "O_O_bonds": 0}, "structure_from_the_learned_potentials": {"cell_angstrom": [10.5, 10.5, 30.0], "elements": "O Si O O O O Si O O O Si O O O Si O O Si O Si O Si O O O Si O Si Si O Si Si O O O O Si O O O O O Si O O O O O Si Si Si Si O O O O O O O O Si O O Si Si Si O O Si O Si O Hf O O O Hf Hf Hf O O O Hf Hf O O O Hf Hf O O Hf O O O O Hf O O Hf Hf Hf O O O O O O Hf O Hf O O O O O Hf O Hf Hf O Hf O Hf O O O O O O Hf O Hf O O O O O Hf Hf O O O O O Sr O Sr Sr O Sr O Sr O Te O O O O Te O Sr", "tags": "101011110110010110111010100010111101110000100001001010100100000101101100222222211122122112121111122112221122211121212121212121212211221212111211111111111111111111", "positions_angstrom": [[6.906, 3.462, 14.546], [9.276, 6.598, 9.066], [1.14, 10.079, 10.486], [2.996, 5.014, 5.349], [7.038, 5.028, 12.432], [1.489, 8.579, 14.238], [9.947, 4.663, 15.535], [0.104, 10.492, 12.877], [1.563, 6.036, 7.08], [8.926, 6.268, 10.564], [0.07, 0.499, 11.334], [9.256, 2.443, 7.634], [2.486, 1.594, 9.074], [4.059, 1.094, 18.648], [8.118, 1.306, 7.523], [8.957, 0.638, 10.905], [3.034, 5.384, 12.598], [5.619, 5.34, 8.62], [2.646, 7.986, 11.015], [2.712, 9.514, 10.562], [9.165, 4.724, 14.075], [3.418, 9.474, 7.603], [3.643, 3.883, 18.702], [8.483, 7.932, 8.548], [7.307, 2.926, 10.925], [4.455, 5.193, 6.052], [5.246, 6.572, 5.69], [1.819, 4.564, 6.416], [5.147, 10.401, 12.31], [4.248, 5.209, 7.71], [5.489, 6.013, 19.944], [1.582, 2.682, 9.915], [0.961, 4.217, 15.363], [0.644, 2.0, 11.042], [0.328, 7.123, 9.012], [5.622, 8.925, 12.703], [2.766, 0.851, 17.585], [2.528, 3.782, 10.647], [0.644, 3.569, 8.921], [4.739, 2.2, 7.766], [10.146, 8.079, 6.638], [4.772, 8.794, 7.027], [0.068, 8.94, 13.544], [6.522, 4.073, 8.101], [7.016, 1.912, 6.489], [3.622, 9.763, 9.206], [6.17, 6.789, 8.148], [6.294, 0.566, 11.336], [5.922, 2.996, 7.01], [5.887, 7.631, 6.774], [7.495, 1.336, 10.552], [8.675, 8.676, 7.122], [3.649, 2.759, 15.566], [8.685, 10.321, 7.171], [3.613, 10.358, 11.687], [0.257, 4.085, 6.313], [2.465, 3.141, 6.938], [9.716, 6.101, 16.267], [2.119, 8.528, 7.456], [7.323, 1.287, 8.937], [10.026, 3.853, 7.767], [3.101, 0.407, 6.87], [5.366, 3.873, 5.75], [6.267, 4.108, 11.323], [0.922, 7.451, 7.519], [7.541, 4.89, 13.978], [4.903, 3.497, 11.919], [9.201, 5.213, 8.167], [3.327, 3.912, 12.098], [5.723, 5.202, 10.218], [3.167, 1.871, 7.618], [7.318, 8.254, 6.284], [9.743, 2.418, 23.121], [8.388, 9.422, 24.582], [3.137, 5.918, 24.592], [8.388, 5.918, 24.583], [9.756, 5.917, 23.115], [7.086, 4.166, 24.221], [9.756, 9.419, 23.113], [6.866, 1.173, 18.606], [7.048, 6.199, 14.728], [4.277, 9.382, 20.872], [1.841, 7.668, 24.222], [7.093, 7.669, 24.213], [1.56, 7.594, 18.878], [8.329, 0.682, 22.631], [5.938, 2.42, 24.65], [0.312, 5.886, 19.409], [8.243, 7.886, 20.589], [3.08, 4.16, 22.64], [1.928, 6.012, 20.712], [1.833, 0.67, 24.229], [4.328, 5.71, 21.02], [4.221, 2.399, 20.935], [9.47, 7.584, 19.047], [7.16, 8.069, 17.064], [5.455, 2.636, 19.137], [0.685, 2.418, 24.651], [5.608, 4.166, 22.837], [0.164, 2.708, 19.041], [8.114, 0.835, 20.295], [4.503, 5.918, 23.119], [0.36, 4.166, 22.838], [5.948, 5.923, 24.641], [10.381, 9.059, 17.161], [9.368, 2.472, 20.9], [3.092, 7.67, 22.637], [5.607, 0.672, 22.837], [4.491, 2.42, 23.128], [4.774, 7.159, 19.036], [2.727, 3.993, 20.534], [1.705, 9.354, 20.784], [5.949, 9.417, 24.643], [1.719, 2.091, 17.454], [5.618, 7.67, 22.825], [1.745, 2.011, 20.193], [7.086, 0.671, 24.22], [9.427, 5.93, 21.023], [4.503, 9.42, 23.121], [2.983, 0.489, 20.521], [3.129, 2.421, 24.61], [2.927, 7.736, 20.458], [8.33, 4.159, 22.633], [8.035, 4.268, 20.549], [0.696, 5.922, 24.646], [2.075, 10.224, 18.548], [3.137, 9.421, 24.593], [9.755, 0.761, 19.001], [0.359, 0.673, 22.838], [3.078, 0.682, 22.642], [2.511, 4.167, 16.72], [6.875, 2.571, 20.623], [1.835, 4.165, 24.228], [8.38, 2.42, 24.6], [7.142, 9.475, 20.198], [0.37, 7.669, 22.828], [9.14, 4.24, 18.952], [8.343, 7.67, 22.628], [0.251, 9.349, 19.167], [8.955, 7.967, 16.339], [9.568, 9.463, 20.956], [0.695, 9.416, 24.644], [1.008, 4.627, 17.976], [9.237, 8.841, 14.558], [2.719, 2.704, 12.992], [5.692, 9.521, 18.344], [6.891, 6.362, 20.68], [5.776, 5.913, 16.792], [2.092, 8.132, 16.514], [4.89, 0.869, 13.677], [0.93, 6.233, 11.307], [3.348, 0.059, 16.302], [7.803, 7.646, 12.277], [3.368, 5.888, 16.312], [7.427, 2.443, 16.083], [6.125, 4.662, 19.262], [0.752, 4.09, 20.342], [6.196, 3.344, 17.127], [10.184, 7.927, 12.368], [3.132, 1.412, 14.362], [9.073, 3.406, 16.347], [3.577, 7.603, 13.15]]}, "structure_after_r2SCAN": {"cell_angstrom": [10.5, 10.5, 30.0], "elements": "O Si O O O O Si O O O Si O O O Si O O Si O Si O Si O O O Si O Si Si O Si Si O O O O Si O O O O O Si O O O O O Si Si Si Si O O O O O O O O Si O O Si Si Si O O Si O Si O Hf O O O Hf Hf Hf O O O Hf Hf O O O Hf Hf O O Hf O O O O Hf O O Hf Hf Hf O O O O O O Hf O Hf O O O O O Hf O Hf Hf O Hf O Hf O O O O O O Hf O Hf O O O O O Hf Hf O O O O O Sr O Sr Sr O Sr O Sr O Te O O O O Te O Sr", "tags": "101011110110010110111010100010111101110000100001001010100100000101101100222222211122122112121111122112221122211121212121212121212211221212111211111111111111111111", "positions_angstrom": [[7.321, 3.535, 14.463], [9.276, 6.598, 9.066], [1.195, 10.13, 10.519], [2.996, 5.014, 5.349], [7.203, 5.067, 12.351], [1.668, 8.768, 14.211], [10.179, 5.083, 15.461], [0.2, 10.66, 12.904], [1.563, 6.036, 7.08], [8.957, 6.331, 10.584], [0.14, 0.584, 11.34], [9.256, 2.443, 7.634], [2.486, 1.594, 9.074], [4.517, 1.669, 18.537], [8.118, 1.306, 7.523], [9.028, 0.696, 10.892], [3.055, 5.436, 12.509], [5.619, 5.34, 8.62], [2.718, 8.064, 11.118], [2.77, 9.571, 10.606], [9.372, 5.093, 14.017], [3.418, 9.474, 7.603], [4.1, 4.446, 18.568], [8.483, 7.932, 8.548], [7.359, 2.949, 10.895], [4.455, 5.193, 6.052], [5.246, 6.572, 5.69], [1.819, 4.564, 6.416], [5.191, 10.491, 12.327], [4.248, 5.209, 7.71], [5.94, 6.575, 19.83], [1.631, 2.727, 9.896], [1.219, 4.717, 15.254], [0.706, 2.082, 11.048], [0.328, 7.123, 9.012], [5.639, 9.03, 12.802], [3.21, 1.401, 17.525], [2.65, 3.822, 10.527], [0.644, 3.569, 8.921], [4.739, 2.2, 7.766], [10.146, 8.079, 6.638], [4.772, 8.794, 7.027], [0.21, 9.12, 13.582], [6.522, 4.073, 8.101], [7.016, 1.912, 6.489], [3.622, 9.763, 9.206], [6.17, 6.789, 8.148], [6.383, 0.571, 11.349], [5.922, 2.996, 7.01], [5.887, 7.631, 6.774], [7.551, 1.36, 10.545], [8.675, 8.676, 7.122], [3.86, 3.163, 15.332], [8.685, 10.321, 7.171], [3.689, 10.48, 11.654], [0.257, 4.085, 6.313], [2.465, 3.141, 6.938], [9.921, 6.486, 16.235], [2.119, 8.528, 7.456], [7.323, 1.287, 8.937], [10.026, 3.853, 7.767], [3.101, 0.407, 6.87], [5.366, 3.873, 5.75], [6.355, 4.15, 11.311], [0.922, 7.451, 7.519], [7.731, 5.026, 13.889], [4.986, 3.583, 11.942], [9.201, 5.213, 8.167], [3.397, 3.984, 11.996], [5.761, 5.227, 10.212], [3.167, 1.871, 7.618], [7.318, 8.254, 6.284], [10.213, 2.978, 23.012], [8.858, 9.982, 24.473], [3.607, 6.478, 24.482], [8.857, 6.478, 24.474], [10.226, 6.477, 23.005], [7.556, 4.726, 24.111], [10.225, 9.98, 23.004], [7.332, 1.728, 18.484], [7.096, 6.316, 14.559], [4.746, 9.955, 20.748], [2.311, 8.228, 24.112], [7.562, 8.229, 24.104], [1.995, 8.167, 18.787], [8.799, 1.242, 22.522], [6.408, 2.98, 24.54], [0.782, 6.431, 19.298], [8.705, 8.44, 20.468], [3.549, 4.721, 22.531], [2.405, 6.574, 20.599], [2.303, 1.23, 24.119], [4.809, 6.229, 20.918], [4.692, 2.968, 20.827], [9.868, 8.11, 18.85], [7.513, 8.491, 17.085], [5.895, 3.216, 19.018], [1.155, 2.978, 24.542], [6.078, 4.726, 22.727], [0.624, 3.266, 18.961], [8.566, 1.413, 20.194], [4.973, 6.479, 23.01], [0.83, 4.726, 22.729], [6.418, 6.484, 24.532], [10.856, 9.645, 17.093], [9.838, 3.038, 20.799], [3.562, 8.231, 22.528], [6.077, 1.232, 22.728], [4.961, 2.98, 23.019], [5.17, 7.71, 18.949], [3.208, 4.563, 20.416], [2.168, 9.918, 20.717], [6.419, 9.977, 24.534], [2.144, 2.618, 17.37], [6.088, 8.23, 22.716], [2.214, 2.584, 20.102], [7.556, 1.231, 24.111], [9.895, 6.517, 20.902], [4.973, 9.98, 23.012], [3.44, 1.058, 20.436], [3.599, 2.981, 24.5], [3.377, 8.31, 20.363], [8.8, 4.72, 22.523], [8.49, 4.842, 20.444], [1.166, 6.482, 24.536], [2.532, 10.798, 18.514], [3.607, 9.982, 24.484], [10.201, 1.322, 18.913], [0.829, 1.233, 22.728], [3.548, 1.242, 22.533], [2.831, 4.649, 16.493], [7.341, 3.139, 20.498], [2.304, 4.726, 24.118], [8.85, 2.98, 24.491], [7.62, 10.048, 20.098], [0.84, 8.229, 22.719], [9.604, 4.795, 18.866], [8.813, 8.231, 22.518], [0.711, 9.928, 19.068], [9.368, 8.39, 16.54], [10.048, 9.971, 20.847], [1.165, 9.976, 24.535], [1.464, 5.176, 17.86], [9.484, 9.085, 14.694], [2.748, 2.776, 12.865], [6.108, 10.051, 18.277], [7.333, 6.942, 20.572], [6.097, 6.37, 16.695], [2.524, 8.704, 16.416], [4.965, 1.049, 13.621], [0.947, 6.388, 11.368], [3.758, 0.537, 16.272], [7.864, 7.776, 12.315], [3.705, 6.36, 16.036], [7.828, 2.757, 16.13], [6.588, 5.238, 19.131], [1.225, 4.664, 20.239], [6.564, 3.795, 17.005], [10.229, 8.096, 12.446], [3.274, 1.676, 14.329], [9.425, 3.804, 16.322], [3.715, 7.543, 13.252]]}, "run_times": ["melt and quench of 2 cells with the learned potential PET-MAD, 64 runs (162 atoms): 2,706 to 5,179 s each on 4 vCPUs (AMD EPYC, Intel Xeon).", "r²SCAN relaxation, 128 runs (162 atoms): 121 to 1,333 s each on 16 vCPUs (AMD EPYC, Intel Xeon).", "HSE06 single point, 4 runs (162 atoms): 609 to 1,243 s each on 16 vCPUs (AMD EPYC, Intel Xeon)."]}